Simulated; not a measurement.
{"formula": "BiTa7O19", "space_group": "P-6c2", "property": "point defect", "of": {"defect": "Cl on O's site", "site": ["O", "12l", 0.0991, 0.3832, 0.0571]}, "method": {"name": "HSE06 supercell at one k-point, with the atoms held where r²SCAN left them after a search in PBEsol, and corrected for its size", "program": "VASP 6.6.1, with our DFT code for the band gap and the permittivities, and pydefect 0.10.1 for the correction"}, "notes": ["Only the nearest neighbours are listed, so longer bonds may be left out.", "In such a compound of Bi and Ta, HSE06's gap may be too wide as well as too narrow, and the levels' depths err with it.", "The remaining notes are on the crystal's structure and ground state.", "With spin–orbit coupling a gap in r²SCAN is usually too narrow, so it needn't be nearer the real one than the gap without."], "caution": "Some of these results are doubtful; see the notes after them.", "structure": {"cell": {"a": 6.226, "c": 20.055}, "sites": [["Bi", "2a", 0, 0, 0], ["Ta", "2c", "1/3", "2/3", 0], ["Ta", "12l", 0.0266, 0.3341, 0.1564], ["O", "4g", 0, 0, 0.134], ["O", "4h", "1/3", "2/3", 0.1669], ["O", "6k", 0.0437, 0.2922, 0.25], ["O", "12l", 0.0991, 0.3832, 0.0571], ["O", "12l", 0.4209, 0.0875, 0.6537]], "relaxed_in": "r²SCAN", "starting_structure": "a measured one from the Crystallography Open Database"}, "values": {"host_band_gap_eV": 4.42, "stable_charges": [1, 0], "further_charges_may_be_stable": true, "transition_levels": [{"charges": "+1/0", "above_valence_band_eV": null, "below_conduction_band_eV": null}]}, "ground_state": {"method": "r²SCAN", "program": "our DFT code", "energy_above_hull_meV_per_atom": 0, "magnetic_order": "none"}, "notes_on_the_results": {"notes": ["Charges from +1 to −1 were calculated, in a supercell of 162 atoms whose images lie 10.8 Å apart. There, at one mean-value k-point, away from Γ, VASP relaxed twelve defect structures with PBEsol, and then, with r²SCAN, the best at each charge that the defect held. A relaxation stops, often at its first step in the second functional, once it is predicted to gain under 4 meV more in the first or 8 meV in the second, and that gain is counted. One that runs out of steps may have up to 50 meV left. The size correction (after Kumagai and Oba) uses a static permittivity of 40 to 75 by axis. Of three sites it is on the one that is lowest at a charge of +1, by 1.19 and 2.68 eV in PBEsol. Its other charges were started only there, and on another site its levels may differ. Of the five sites that O has, only three were calculated.", "VASP then ran HSE06 on two of the defect's structures and on the perfect cell, with the atoms held. Those are the states that were stable in r²SCAN or might become so, and the hybrid hasn't tested any other charge. The valence-band top is the perfect cell's highest level, moved by r²SCAN's step from its k-point to the true top, and the gap of 4.4 eV is HSE06's by our DFT code. These values leave out spin–orbit coupling, which narrows the ground state's gap by 0.31 eV.", "As the Fermi level rises through the gap, the defect's charge goes from +1 to 0. (+1/0) isn't settled: at a charge of 0, the study in r²SCAN, with self-interaction taken out, traps its electron, and the hybrid binds it less than that study does, and by under 0.6 eV if at all, on a structure from that study. It isn't known whether the defect can turn negative.", "Counting from the valence-band top, the study from r²SCAN's energies, in the same gap, has (+1/0) at 4.08 eV. That study's energy at a charge of 0 isn't plain r²SCAN's, whose self-interaction tends to spread a carrier. The trapped electron's energy is taken from its orbital, as calculated in the same structure without that carrier. Not all of that study's levels are settled.", "At a charge of +1, it has 2 Ta at 2.63 to 2.66 Å, 1 Bi at 2.79 Å and 6 O at 2.82 to 3.04 Å, where O had 2 Ta at 1.99 to 2.03 Å, 1 Bi at 2.43 Å and 6 O at 2.56 to 3.09 Å, and lies 1.0 Å off the site.", "With self-interaction taken out, the study in r²SCAN traps an electron 0.33 eV from the conduction-band bottom, at a charge of 0. Methods can differ by half an eV or more on such a carrier, even on one structure.", "At a charge of −1 the extra electrons spread widely from each of the search's usual starting structures that settled in PBEsol, whose conduction band lies too low. So four distorted starting structures were relaxed again at a k-point where that band lies 0.05 eV higher. None gave a settled structure with those electrons localised in the gap. A DX centre isn't ruled out.", "These further numbers aren't settled. A state at a charge of 0 isn't counted, since a carrier is bound less than in r²SCAN with its self-interaction taken out. If it is counted, then by HSE06's own states, at +1 and 0, (+1/0) lies 0.12 eV below the conduction-band bottom. The energy of so spread an electron depends on the cell. At its one k-point, the perfect crystal's lowest empty level lies 0.09 eV above the conduction-band bottom, and the electron gains up to 0.06 eV by exchange with itself.", "No starting structure put a second electron into the first one's distortion, so a state with two may lie lower than any here, which would deepen its level or add one.", "The remaining notes are on the crystal's structure and ground state.", "The ground state's band edges weren't searched for again with spin–orbit coupling, so its gap with that may be too wide.", "Without spin–orbit coupling, a wide gap in r²SCAN of an oxide of Bi is typically within about 10% of the measured edge of absorption."], "on_the_method": {"known_error": "Twenty donors' levels were 0.13 eV from measured ones on average, but the eight deeper than 0.1 eV were 0.3 off and the worst 1.2."}}, "run_times": {"this_property": ["Our DFT code, r²SCAN single point (54 atoms, 32 k-points): 49 s on 4 vCPUs (AMD EPYC).", "Our DFT code, HSE06 single point with band energies (54 atoms, 9 k-points, bands at 1 k-point): 3.2 min on 16 vCPUs (AMD EPYC).", "Our DFT code, r²SCAN single point with band energies (54 atoms, 50 k-points, bands at 4 k-points): 45 s on 4 vCPUs (Intel Xeon 6975P-C).", "Our DFT code, r²SCAN DFPT Γ-point phonons, permittivity and Born charges with their ground state (54 atoms, 32 k-points, further k-points of its own for the field's response): 8.1 min on 16 vCPUs (AMD EPYC).", "pydefect, finite-size charge corrections, 18 runs: 2 to 6 s each on 4 vCPUs, summing to 63 s.", "Its runs, timed or not, include those on the perfect crystal, and the semilocal search for the defect's structures."]}}